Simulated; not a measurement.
{"material": "amorphous SiO₂/largely crystalline HfO₂ with an oxide layer of 75% Ge and 25% Dy", "family": "dipole layers between amorphous silica and largely crystalline hafnia", "design": {"dopant": "Dy", "codopant": "Ge", "share": 75}, "added_cations_1e14_per_cm2": {"Dy": 1.81, "Ge": 5.44}, "method": "Learned potentials made this structure. NEP89 quenched the two films, and PET-MAD relaxed them, and then, with every mass set to 25 u, melted the middle of the stack at 5000 K, held it at 3200 K for 4.5 ps, cooled it to 1400 K in 9 ps and then to 100 K, and relaxed it. r²SCAN in our DFT code at 500 eV (PAW, Γ point, dipole correction) then relaxed it for up to 12 steps, towards 0.12 eV/Å. Atoms tagged 0 stayed where the potentials put them, and those tagged 2 moved as one body. The undoped stacks' and crystalline oxides' values were calculated beforehand in our DFT code, with the same PAW files. A threshold shift is the vacuum step of a blank, which is the same stack with a layer of HfO₂, less this stack's. The learned potential is poor for open 4f shells, so it melted Y in place of Dy, and only the DFT relaxation tells the two apart. There Dy is trivalent, with its 4f electrons held in the core, so their levels are left out of the gap.", "check_against_measurements": "This method missed its check: for six elements, differences between mean shifts were 0.32 V off, where 0.25 was allowed and predicting no change gives 0.44. That supports a large change's direction, and not its size. The other quantities are unchecked. Measured with Dy alone, in other stacks: about −0.25 V from a 1 nm cap, of which an unknown share reached the interface (Van Elshocht et al., Journal of Vacuum Science and Technology B 27, 209, 2009). No measured shift was compared for Ge.", "limits": "There is no silicon channel, gate metal or fixed charge, and the layer was put at the interface by hand. The potentials have no explicit long-range electrostatics. PET-MAD's energies favour large dipoles more than r²SCAN's do, so it probably exaggerates differences between layers. The slab's free faces can set its gap. The melt's height is fixed by an assumed volume for each oxide, which the added thickness mostly repeats.", "note": "This is one small glass. Its step scatters from glass to glass by 0.6 to 1.2 V, depending on the layer, so only the mean of many is a prediction. A state's shares are as our DFT code divides it among the atoms, and another division would give other shares.", "caution": "Some of these results are doubtful; see the notes after them.", "zero_of_the_shifts": "The blank only adds HfO₂ to HfO₂, which should shift nothing, yet its vacuum step lies 0.26 ± 0.05 V from that of the stack with no layer, for an unknown cause. So the zero of these shifts is unsure by about that much, and those from the blank were mostly more negative than the measured ones. This layer's mean shift is negative from the blank and positive from the stack with no layer, so the calculation doesn't show which way it moves a threshold.", "threshold_shift_of_all_cells_V": {"mean": -0.14, "standard_error": 0.072, "cells": 127, "mean_from_the_stack_with_no_layer": 0.128}, "r2SCAN": {"vacuum_step_hafnia_less_silica_eV": -1.514, "slab_gap_eV": 4.132, "highest_filled_state_shares": {"O": 0.95, "Si": 0.01, "Hf": 0.04, "Dy": 0.0, "Ge": 0.0}, "lowest_empty_state_shares": {"O": 0.54, "Si": 0.01, "Hf": 0.23, "Dy": 0.01, "Ge": 0.2}, "threshold_shift_V": -0.131, "largest_force_left_eV_per_angstrom": 0.068, "dopants": {"Dy": {"effective_coordination_number": 5.2, "oxygen_bond_angstrom": 2.251, "share_of_its_oxygens_on_Si": 0.5, "share_of_its_oxygens_on_Hf": 0.3}, "Ge": {"effective_coordination_number": 4.08, "oxygen_bond_angstrom": 1.766, "share_of_its_oxygens_on_Si": 0.32, "share_of_its_oxygens_on_Hf": 0.55}}, "Si_O_Si_bridges": 42, "oxygens_on_one_Si": 12, "O_O_bonds": 0}, "structure_from_the_learned_potentials": {"cell_angstrom": [10.5, 10.5, 29.0], "elements": "O O O O O O Si Si Si O O O Si O Si Si Si Si O O O O O Si O O O Si O O Si O O O Si O O O Si O O Si O O O O O Si Si O Si O O O O O Si O O Si O Si O Si Si Si O O Si O O O O Hf Hf O Hf Hf O O Hf O O O Hf O O O O O O O Hf O Hf O O O O O Hf Hf O O O Hf Hf Hf O Hf O Hf O O O Hf O Hf O O O O O Hf O O O O O Hf O O Hf O Hf O O O Hf O O Hf Hf O O Dy O O Dy Ge O Ge Ge O O O O O O O Ge O Ge O O O Ge", "tags": "11001100000011010001100001110101101101101100000100001011100001010101011112222112122221212122212121222122211211112112121221211112221211111111221211111111111111111111111", "positions_angstrom": [[8.466, 10.353, 15.662], [2.702, 5.066, 10.198], [2.245, 6.961, 5.894], [9.739, 0.756, 5.108], [2.005, 0.874, 10.985], [7.597, 9.867, 13.145], [4.377, 3.445, 6.676], [8.325, 4.834, 6.456], [2.793, 5.748, 6.823], [3.972, 4.904, 6.043], [1.731, 2.239, 8.746], [9.006, 8.667, 5.435], [7.244, 9.888, 14.764], [3.56, 7.473, 10.722], [6.05, 4.673, 8.684], [10.055, 2.557, 12.042], [5.438, 9.182, 6.512], [8.047, 7.608, 6.232], [8.058, 1.578, 6.878], [3.887, 2.55, 10.511], [5.334, 6.397, 16.837], [2.16, 9.079, 7.645], [0.265, 2.458, 6.684], [9.608, 6.411, 8.467], [4.755, 3.789, 8.236], [7.035, 3.89, 9.726], [7.497, 8.002, 11.114], [0.665, 10.456, 11.072], [3.973, 8.956, 5.837], [7.394, 5.484, 11.782], [6.451, 1.424, 6.756], [8.554, 3.149, 11.808], [1.378, 5.922, 12.288], [10.213, 9.863, 7.315], [8.396, 6.671, 11.373], [0.704, 3.56, 11.372], [1.187, 9.284, 5.237], [5.348, 5.866, 9.544], [4.318, 2.898, 12.035], [9.506, 5.06, 7.569], [9.262, 6.251, 10.046], [1.977, 4.574, 11.558], [5.422, 9.258, 8.155], [1.712, 4.614, 7.294], [3.032, 2.526, 6.562], [6.487, 8.022, 6.106], [5.645, 2.652, 6.044], [3.739, 6.27, 9.69], [9.346, 2.083, 6.018], [3.34, 6.514, 8.135], [2.411, 8.58, 6.109], [6.914, 4.845, 7.303], [10.481, 2.264, 13.58], [8.411, 7.38, 7.841], [0.499, 9.528, 9.763], [10.006, 1.085, 11.281], [2.824, 1.57, 9.782], [0.404, 7.352, 8.238], [8.251, 6.157, 5.519], [1.647, 2.975, 7.317], [6.047, 0.08, 5.952], [0.138, 6.137, 13.397], [5.942, 1.275, 8.289], [7.215, 3.94, 11.342], [10.173, 9.781, 5.694], [5.306, 0.047, 9.106], [8.738, 3.546, 5.534], [3.726, 0.373, 9.195], [0.667, 8.96, 8.259], [5.847, 3.423, 12.058], [0.93, 9.555, 12.39], [4.197, 1.21, 17.99], [10.236, 8.793, 17.947], [2.046, 4.499, 22.36], [9.043, 4.493, 22.366], [0.294, 0.357, 22.068], [0.3, 7.082, 23.461], [7.414, 3.173, 19.779], [5.669, 7.197, 19.804], [7.297, 5.608, 22.081], [8.986, 5.715, 18.56], [7.297, 0.359, 22.075], [5.549, 5.939, 23.892], [0.279, 3.079, 21.877], [3.796, 1.829, 23.461], [5.874, 1.822, 19.6], [2.044, 0.689, 23.878], [5.002, 9.238, 12.624], [5.543, 3.127, 23.846], [5.438, 9.747, 20.144], [2.054, 8.382, 23.824], [3.813, 8.331, 21.873], [0.291, 1.831, 23.46], [9.185, 4.31, 20.135], [3.804, 7.084, 23.461], [4.222, 1.611, 13.002], [9.05, 8.38, 23.838], [2.116, 4.86, 16.024], [2.05, 5.942, 23.884], [2.038, 3.129, 23.827], [5.55, 9.744, 22.357], [0.076, 8.207, 19.88], [9.046, 0.684, 23.886], [3.799, 0.359, 22.066], [5.554, 8.381, 23.836], [9.171, 0.608, 17.481], [7.339, 8.485, 19.682], [5.549, 4.493, 22.369], [3.156, 3.945, 12.516], [3.939, 2.79, 19.736], [1.946, 4.175, 20.154], [5.225, 5.585, 18.665], [5.541, 0.684, 23.884], [8.865, 1.98, 19.127], [1.985, 9.001, 20.278], [7.294, 1.83, 23.468], [1.836, 2.025, 15.704], [9.045, 9.743, 22.359], [3.825, 4.124, 18.259], [9.052, 5.937, 23.89], [3.804, 3.08, 21.88], [8.782, 7.089, 20.036], [3.801, 5.606, 22.076], [2.152, 1.124, 17.512], [1.22, 3.173, 17.912], [5.504, 4.246, 20.292], [0.418, 0.804, 18.513], [9.037, 3.127, 23.844], [7.292, 3.077, 21.883], [2.048, 9.748, 22.353], [5.206, 9.031, 17.781], [0.296, 5.605, 22.075], [3.789, 8.399, 19.559], [1.895, 7.207, 16.832], [0.462, 2.559, 19.719], [7.332, 10.345, 18.3], [10.202, 5.004, 17.172], [7.202, 4.668, 18.404], [1.857, 5.188, 18.21], [0.522, 6.389, 19.155], [0.294, 8.33, 21.875], [7.302, 7.084, 23.468], [0.343, 3.523, 15.769], [7.303, 8.328, 21.878], [0.906, 10.204, 16.172], [2.794, 8.083, 12.632], [9.43, 6.861, 12.61], [0.916, 7.231, 14.35], [1.094, 0.502, 14.2], [1.288, 8.811, 17.142], [6.718, 8.401, 15.241], [4.576, 0.093, 13.76], [5.626, 0.286, 18.599], [3.045, 9.936, 14.183], [3.334, 6.564, 18.973], [9.505, 2.216, 16.418], [10.328, 4.826, 14.239], [7.641, 7.475, 17.846], [2.311, 1.626, 19.76], [9.035, 9.568, 20.276], [2.286, 6.426, 15.27], [3.57, 6.892, 14.27], [6.596, 9.313, 11.802], [2.672, 9.552, 17.939], [5.882, 0.34, 14.891], [6.145, 10.385, 10.497], [6.221, 7.872, 16.813]]}, "structure_after_r2SCAN": {"cell_angstrom": [10.5, 10.5, 29.0], "elements": "O O O O O O Si Si Si O O O Si O Si Si Si Si O O O O O Si O O O Si O O Si O O O Si O O O Si O O Si O O O O O Si Si O Si O O O O O Si O O Si O Si O Si Si Si O O Si O O O O Hf Hf O Hf Hf O O Hf O O O Hf O O O O O O O Hf O Hf O O O O O Hf Hf O O O Hf Hf Hf O Hf O Hf O O O Hf O Hf O O O O O Hf O O O O O Hf O O Hf O Hf O O O Hf O O Hf Hf O O Dy O O Dy Ge O Ge Ge O O O O O O O Ge O Ge O O O Ge", "tags": "11001100000011010001100001110101101101101100000100001011100001010101011112222112122221212122212121222122211211112112121221211112221211111111221211111111111111111111111", "positions_angstrom": [[8.446, 10.345, 15.527], [2.731, 5.081, 10.178], [2.245, 6.961, 5.894], [9.739, 0.756, 5.108], [2.003, 0.878, 10.983], [7.578, 9.922, 13.015], [4.377, 3.445, 6.676], [8.325, 4.834, 6.456], [2.793, 5.748, 6.823], [3.972, 4.904, 6.043], [1.731, 2.239, 8.746], [9.006, 8.667, 5.435], [7.228, 9.917, 14.625], [3.581, 7.514, 10.673], [6.05, 4.673, 8.684], [10.039, 2.619, 11.993], [5.438, 9.182, 6.512], [8.047, 7.608, 6.232], [8.058, 1.578, 6.878], [3.876, 2.562, 10.511], [5.196, 6.474, 16.618], [2.16, 9.079, 7.645], [0.265, 2.458, 6.684], [9.608, 6.411, 8.467], [4.755, 3.789, 8.236], [7.018, 3.89, 9.733], [7.405, 7.984, 11.033], [0.651, 10.476, 11.047], [3.973, 8.956, 5.837], [7.382, 5.493, 11.798], [6.451, 1.424, 6.756], [8.526, 3.162, 11.785], [1.326, 5.976, 12.179], [10.213, 9.863, 7.315], [8.343, 6.693, 11.334], [0.682, 3.6, 11.291], [1.187, 9.284, 5.237], [5.363, 5.877, 9.534], [4.276, 2.931, 12.037], [9.506, 5.06, 7.569], [9.227, 6.239, 10.031], [1.951, 4.614, 11.51], [5.422, 9.258, 8.155], [1.712, 4.614, 7.294], [3.032, 2.526, 6.562], [6.487, 8.022, 6.106], [5.645, 2.652, 6.044], [3.759, 6.288, 9.679], [9.346, 2.083, 6.018], [3.34, 6.514, 8.135], [2.411, 8.58, 6.109], [6.914, 4.845, 7.303], [10.48, 2.392, 13.533], [8.411, 7.38, 7.841], [0.472, 9.552, 9.743], [10.016, 1.12, 11.285], [2.823, 1.58, 9.782], [0.404, 7.352, 8.238], [8.251, 6.157, 5.519], [1.647, 2.975, 7.317], [6.047, 0.08, 5.952], [0.101, 6.243, 13.291], [5.942, 1.275, 8.289], [7.183, 3.955, 11.347], [10.173, 9.781, 5.694], [5.289, 0.054, 9.088], [8.738, 3.546, 5.534], [3.712, 0.383, 9.18], [0.667, 8.96, 8.259], [5.816, 3.432, 12.06], [0.909, 9.562, 12.346], [4.092, 1.277, 17.771], [10.118, 8.868, 17.693], [1.909, 4.622, 22.127], [8.906, 4.616, 22.133], [0.157, 0.481, 21.836], [0.162, 7.206, 23.229], [7.312, 3.29, 19.543], [5.547, 7.301, 19.567], [7.16, 5.731, 21.848], [8.865, 5.842, 18.329], [7.16, 0.482, 21.842], [5.411, 6.062, 23.66], [0.141, 3.202, 21.644], [3.658, 1.953, 23.228], [5.787, 1.925, 19.336], [1.907, 0.813, 23.646], [4.956, 9.281, 12.552], [5.406, 3.25, 23.613], [5.294, 9.859, 19.908], [1.917, 8.506, 23.592], [3.676, 8.455, 21.64], [0.153, 1.954, 23.228], [9.039, 4.441, 19.923], [3.667, 7.208, 23.228], [4.128, 1.648, 13.005], [8.913, 8.503, 23.606], [2.051, 4.91, 15.867], [1.913, 6.066, 23.652], [1.901, 3.252, 23.594], [5.412, 9.867, 22.124], [-0.042, 8.338, 19.647], [8.909, 0.808, 23.653], [3.662, 0.482, 21.834], [5.417, 8.504, 23.603], [9.099, 0.652, 17.323], [7.218, 8.578, 19.451], [5.412, 4.617, 22.136], [3.101, 3.978, 12.498], [3.855, 2.876, 19.52], [1.792, 4.288, 19.942], [5.104, 5.676, 18.447], [5.404, 0.807, 23.651], [8.771, 2.085, 18.933], [1.858, 9.114, 20.055], [7.156, 1.954, 23.235], [1.808, 2.105, 15.553], [8.908, 9.867, 22.126], [3.706, 4.207, 18.065], [8.915, 6.06, 23.657], [3.666, 3.203, 21.647], [8.664, 7.211, 19.817], [3.664, 5.73, 21.843], [2.057, 1.196, 17.352], [1.099, 3.239, 17.716], [5.389, 4.344, 20.066], [0.328, 0.852, 18.371], [8.9, 3.251, 23.611], [7.154, 3.2, 21.65], [1.91, 9.872, 22.12], [5.118, 9.118, 17.535], [0.158, 5.728, 21.842], [3.661, 8.49, 19.33], [1.813, 7.273, 16.653], [0.336, 2.643, 19.515], [7.223, 10.436, 18.081], [10.105, 5.074, 16.998], [7.085, 4.771, 18.172], [1.722, 5.273, 18.037], [0.395, 6.515, 18.948], [0.156, 8.453, 21.643], [7.164, 7.208, 23.235], [0.27, 3.568, 15.6], [7.166, 8.452, 21.645], [0.827, 10.297, 15.984], [2.776, 8.143, 12.551], [9.39, 6.99, 12.533], [0.927, 7.319, 14.212], [1.136, 0.602, 14.05], [1.189, 8.875, 16.913], [6.656, 8.422, 15.016], [4.554, 0.119, 13.712], [5.519, 0.365, 18.364], [3.037, 9.942, 14.147], [3.216, 6.647, 18.78], [9.448, 2.25, 16.255], [10.25, 4.944, 14.123], [7.527, 7.554, 17.619], [2.218, 1.739, 19.553], [8.908, 9.689, 20.029], [2.277, 6.467, 15.129], [3.566, 6.903, 14.127], [6.551, 9.315, 11.734], [2.574, 9.602, 17.726], [5.885, 0.388, 14.798], [6.138, 10.419, 10.461], [6.106, 7.93, 16.581]]}, "notes_on_the_results": {"known_limit": "Where our DFT code holds a lanthanide's 4f shell in the core, it uses pslibrary's PAW files with an added f projector. That projector was set by agreement with VASP, so a repeat in VASP isn't wholly independent. "}, "run_times": ["melt and quench of 2 cells with the learned potential PET-MAD, 64 runs (167 atoms): 2,056 to 4,812 s each on 4 vCPUs (AMD EPYC, Intel Xeon).", "r²SCAN relaxation in our DFT code, 127 runs (167 atoms): 103 to 2,742 s each on 16 vCPUs (AMD EPYC, Intel Xeon).", "HSE06 single point in our DFT code, 4 runs (167 atoms): 572 to 2,752 s each on 16 vCPUs (AMD EPYC, Intel Xeon)."]}